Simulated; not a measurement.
{"formula": "BaCuSF", "space_group": "P4/nmm", "property": "the gap, split-off energies, and Rashba and valley splittings of an insulator", "method": {"name": "a study of the band edges with spin–orbit coupling, starting from the crystal as relaxed in r²SCAN", "program": "dft", "settings": {"functional": "r2SCAN"}, "run_in": "r²SCAN with spin–orbit coupling", "as_run": ["The DFT code calculated the crystal again in r²SCAN with spin–orbit coupling, self-consistently and with no atom moved."], "in_general": "The DFT code finds the band edges self-consistently with spin–orbit coupling, on the ground state's structure. A Rashba or other linear coefficient is half the slope at which the spins' branches part, from where time reversal joins them. In r²SCAN, split-off energies lie typically 5% under the measurements in Carrier and Wei (arXiv:cond-mat/0403409). One giant Rashba splitting matches Sakano's photoemission (arXiv:1205.3005). The gaps are too narrow. The DFT code gives the levels and spins. Our own scripts take their differences and slopes, and take the crystal field out of a split-off energy by Hopfield's model."}, "notes": ["The DFT code calculated the crystal again in r²SCAN with spin–orbit coupling, self-consistently and with no atom moved.", "The crystal has an inversion, which with time reversal keeps every level twofold, so no band's spins are split."], "structure": {"origin_choice": 2, "cell": {"a": 4.092, "c": 9.071}, "sites": [["Ba", "2c", 0.25, 0.25, 0.3209], ["Cu", "2a", 0.75, 0.25, 0], ["S", "2c", 0.25, 0.25, 0.8568], ["F", "2b", 0.75, 0.25, 0.5]], "relaxed_in": "r²SCAN", "starting_structure": "a calculated one from the Materials Project"}, "values": {"band_gap_with_spin–orbit_coupling_in_r²SCAN_in_eV": 1.84, "split-off_energy_of_the_valence_edge_in_r²SCAN_in_eV": null, "spin_splitting_at_the_valence_edge_in_r²SCAN_in_meV": 0, "linear_coefficient_of_the_valence_edge's_spin_splitting_in_r²SCAN_in_eV_Å": 0, "share_of_Rashba's_pattern_in_the_valence_edge's_spins_in_r²SCAN_in_%": 0, "share_of_the_valence_edge's_spins_on_one_axis_in_r²SCAN_in_%": null, "overall_share_of_the_valence_edge's_spins_on_one_axis_in_r²SCAN_in_%": null, "split-off_energy_of_the_conduction_edge_in_r²SCAN_in_eV": null, "spin_splitting_at_the_conduction_edge_in_r²SCAN_in_meV": 0, "linear_coefficient_of_the_conduction_edge's_spin_splitting_in_r²SCAN_in_eV_Å": 0, "share_of_Rashba's_pattern_in_the_conduction_edge's_spins_in_r²SCAN_in_%": 0, "share_of_the_conduction_edge's_spins_on_one_axis_in_r²SCAN_in_%": null, "overall_share_of_the_conduction_edge's_spins_on_one_axis_in_r²SCAN_in_%": null, "valley_splitting_of_the_valence_edge_in_r²SCAN_in_meV": 0}, "notes_on_the_results": {"notes": ["Band gap with the coupling: 1.84 eV, direct, at Γ, against 1.86 eV without it.", "Without the coupling, neither edge is a threefold level that lies clear of the other bands, so no split-off energy is given."]}, "run_times": {"this_calculation": ["r²SCAN+SOC single point with band energies (8 atoms, 64 k-points, with a search for the band edges over many further k-points): 14 s on 16 vCPUs (Intel Xeon)."]}}